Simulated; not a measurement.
{"material": "amorphous SiO₂/largely crystalline HfO₂ with an oxide layer of Ag", "family": "dipole layers between amorphous silica and largely crystalline hafnia", "design": {"dopant": "Ag", "codopant": null, "share": 50}, "added_cations_1e14_per_cm2": {"Ag": 7.26}, "method": "Learned potentials made this structure. NEP89 quenched the two films, and PET-MAD relaxed them, and then, with every mass set to 25 u, melted the middle of the stack at 5000 K, held it at 3200 K for 4.5 ps, cooled it to 1400 K in 9 ps and then to 100 K, and relaxed it. r²SCAN at 500 eV (PAW, Γ point, dipole correction) then relaxed it for up to 12 steps, towards 0.12 eV/Å. Atoms tagged 0 stayed where the potentials put them, and those tagged 2 moved as one body. The undoped stacks' and crystalline oxides' values were calculated beforehand in the DFT code, with the same PAW files. A threshold shift is the vacuum step of a blank, which is the same stack with a layer of HfO₂, less this stack's.", "check_against_measurements": "This method missed its check: for six elements, differences between mean shifts were 0.32 V off, where 0.25 was allowed and predicting no change gives 0.44. That supports a large change's direction, and not its size. The other quantities are unchecked. No measured shift was compared for Ag.", "limits": "There is no silicon channel, gate metal or fixed charge, and the layer was put at the interface by hand. The potentials have no explicit long-range electrostatics. PET-MAD's energies favour large dipoles more than r²SCAN's do, so it probably exaggerates differences between layers. The slab's free faces can set its gap. The melt's height is fixed by an assumed volume for each oxide, which the added thickness mostly repeats.", "note": "This is one small glass. Its step scatters from glass to glass by 0.6 to 1.2 V, depending on the layer, so only the mean of many is a prediction. A state's shares are as the DFT code divides it among the atoms, and another division would give other shares.", "zero_of_the_shifts": "The blank only adds HfO₂ to HfO₂, which should shift nothing, yet its vacuum step lies 0.26 ± 0.05 V from that of the stack with no layer, for an unknown cause. So the zero of these shifts is unsure by about that much, and those from the blank were mostly more negative than the measured ones.", "threshold_shift_of_all_cells_V": {"mean": -0.943, "standard_error": 0.082, "cells": 121, "mean_from_the_stack_with_no_layer": -0.669}, "r2SCAN": {"vacuum_step_hafnia_less_silica_eV": -0.752, "slab_gap_eV": 2.121, "highest_filled_state_shares": {"Si": 0.01, "O": 0.38, "Hf": 0.02, "Ag": 0.59}, "lowest_empty_state_shares": {"Si": 0.02, "O": 0.38, "Hf": 0.07, "Ag": 0.53}, "threshold_shift_V": -0.644, "largest_force_left_eV_per_angstrom": 0.079, "dopants": {"Ag": {"effective_coordination_number": 2.63, "oxygen_bond_angstrom": 2.241, "share_of_its_oxygens_on_Si": 0.31, "share_of_its_oxygens_on_Hf": 0.69}}, "Si_O_Si_bridges": 45, "oxygens_on_one_Si": 5, "O_O_bonds": 0}, "structure_from_the_learned_potentials": {"cell_angstrom": [10.5, 10.5, 28.0], "elements": "Si O O Si O O O O O O O O O O Si O O O O Si O Si O Si O O O Si O O Si O Si Si O O O O O Si O O Si Si Si Si Si O O O O O O Si Si O O O Si Si Si Si O O O O O O Si Si O O O O Hf O O Hf Hf O O Hf O O O O O Hf Hf O O Hf Hf O O Hf O O O O O Hf O O O Hf Hf Hf O O Hf O O O Hf O O O O O O O O Hf O Hf Hf Hf Hf O O O O O O O O Hf Hf Hf Hf O O O Ag Ag Ag O Ag Ag O O Ag O Ag Ag", "tags": "100111110011010010000000101011011001100100010100000110010011110011111001221221222221111112221121211121212221121212221122112211212111221212221111111111111111", "positions_angstrom": [[5.382, 5.185, 9.655], [6.033, 1.217, 6.039], [3.886, 8.082, 8.355], [2.993, 3.3, 10.752], [1.509, 0.928, 12.216], [0.647, 6.456, 11.576], [6.839, 4.654, 10.175], [9.355, 4.446, 11.362], [4.447, 2.524, 7.766], [1.002, 2.716, 5.002], [3.458, 2.69, 12.186], [7.609, 1.785, 13.809], [8.086, 0.843, 7.725], [1.408, 7.888, 9.447], [3.244, 1.565, 8.295], [6.092, 9.52, 7.571], [1.592, 4.063, 11.056], [9.304, 9.105, 7.774], [6.905, 5.936, 5.768], [1.547, 9.244, 5.606], [5.449, 5.414, 8.018], [9.769, 4.477, 8.235], [0.288, 3.91, 7.135], [2.596, 6.413, 5.729], [6.729, 0.071, 12.031], [10.462, 9.365, 5.327], [10.285, 0.588, 9.483], [6.982, 0.121, 6.741], [3.995, 6.052, 13.005], [4.162, 4.195, 10.088], [2.14, 1.703, 5.617], [7.625, 2.405, 11.199], [4.329, 7.124, 11.862], [4.805, 9.402, 8.542], [7.857, 9.764, 5.673], [8.87, 3.396, 9.04], [2.91, 7.865, 11.523], [8.753, 5.523, 7.545], [1.642, 5.239, 5.131], [3.01, 1.219, 12.762], [5.622, 3.816, 5.866], [9.032, 7.354, 5.71], [8.516, 5.862, 5.981], [7.845, 1.238, 12.31], [4.952, 2.414, 6.215], [0.239, 10.444, 12.458], [9.152, 8.893, 6.138], [4.192, 6.049, 5.71], [2.104, 0.169, 5.065], [2.278, 7.878, 5.024], [9.487, 4.816, 5.12], [2.784, 2.032, 9.755], [0.507, 9.046, 11.668], [5.515, 5.344, 6.382], [2.284, 7.912, 8.106], [5.326, 9.598, 10.048], [2.138, 6.531, 7.284], [2.01, 1.713, 7.253], [9.312, 0.077, 8.448], [1.367, 7.832, 11.059], [0.308, 5.038, 10.864], [8.151, 3.732, 10.468], [3.814, 0.082, 8.133], [1.738, 9.137, 7.21], [0.16, 5.308, 9.286], [0.154, 10.142, 14.055], [5.038, 6.527, 10.509], [4.076, 0.149, 12.148], [5.363, 9.807, 11.651], [0.465, 4.179, 5.544], [3.65, 2.209, 5.268], [5.316, 8.341, 12.347], [7.367, 10.08, 22.931], [2.119, 3.069, 22.949], [7.736, 8.29, 18.839], [2.119, 10.073, 22.937], [4.562, 6.566, 22.998], [2.461, 8.317, 18.825], [5.991, 3.069, 21.457], [9.806, 3.073, 22.995], [7.366, 3.076, 22.925], [0.746, 10.074, 21.465], [9.808, 6.576, 22.989], [1.348, 4.307, 17.171], [8.798, 10.077, 19.124], [9.128, 1.323, 17.276], [3.564, 3.066, 19.038], [5.076, 3.078, 17.537], [7.756, 4.821, 18.844], [2.119, 6.576, 22.947], [4.562, 3.064, 22.993], [0.748, 3.075, 21.474], [2.476, 4.792, 18.797], [8.828, 3.05, 19.116], [10.132, 4.824, 21.179], [5.062, 10.056, 17.743], [2.155, 8.321, 20.985], [1.027, 10.075, 19.363], [6.271, 10.075, 19.346], [3.89, 1.255, 17.309], [7.403, 8.323, 20.98], [10.308, 6.588, 17.362], [10.13, 8.325, 21.173], [1.209, 8.599, 17.262], [2.158, 4.826, 20.992], [8.661, 8.324, 22.562], [3.411, 1.316, 22.57], [7.664, 1.328, 18.86], [3.579, 6.591, 19.138], [7.405, 4.831, 20.976], [2.492, 1.319, 18.872], [4.562, 10.066, 22.995], [1.049, 6.515, 19.027], [9.808, 10.074, 22.988], [8.658, 1.324, 22.559], [7.402, 1.324, 20.973], [1.109, 1.284, 17.369], [6.282, 6.604, 19.355], [10.13, 1.327, 21.175], [4.875, 1.317, 21.174], [9.234, 4.73, 17.225], [6.437, 4.956, 17.355], [4.88, 4.82, 21.182], [3.411, 8.316, 22.571], [6.302, 3.057, 19.247], [5.07, 6.599, 17.753], [8.658, 4.824, 22.562], [10.304, 10.078, 17.764], [5.993, 10.07, 21.463], [1.028, 3.053, 19.371], [6.374, 1.206, 17.326], [6.365, 8.333, 17.365], [2.155, 1.328, 20.985], [4.879, 8.318, 21.18], [8.803, 6.55, 18.972], [7.368, 6.575, 22.941], [0.506, 6.347, 15.533], [0.749, 6.574, 21.47], [5.997, 6.57, 21.468], [3.414, 4.817, 22.575], [10.349, 3.017, 17.739], [3.107, 1.219, 14.373], [3.571, 10.047, 19.148], [3.94, 4.906, 17.313], [5.474, 1.16, 14.506], [9.113, 0.807, 15.159], [7.652, 3.511, 15.497], [9.317, 0.608, 12.075], [2.239, 6.061, 14.339], [0.26, 8.158, 14.613], [9.2, 8.356, 17.273], [5.343, 3.157, 15.549], [4.762, 4.569, 14.212], [3.898, 8.325, 17.27], [2.261, 10.013, 15.603], [2.602, 3.156, 15.571]]}, "structure_after_r2SCAN": {"cell_angstrom": [10.5, 10.5, 28.0], "elements": "Si O O Si O O O O O O O O O O Si O O O O Si O Si O Si O O O Si O O Si O Si Si O O O O O Si O O Si Si Si Si Si O O O O O O Si Si O O O Si Si Si Si O O O O O O Si Si O O O O Hf O O Hf Hf O O Hf O O O O O Hf Hf O O Hf Hf O O Hf O O O O O Hf O O O Hf Hf Hf O O Hf O O O Hf O O O O O O O O Hf O Hf Hf Hf Hf O O O O O O O O Hf Hf Hf Hf O O O Ag Ag Ag O Ag Ag O O Ag O Ag Ag", "tags": "100111110011010010000000101011011001100100010100000110010011110011111001221221222221111112221121211121212221121212221122112211212111221212221111111111111111", "positions_angstrom": [[5.439, 5.12, 9.639], [6.033, 1.217, 6.039], [3.886, 8.082, 8.355], [3.023, 3.298, 10.756], [1.781, 0.839, 12.339], [0.679, 6.4, 11.583], [6.823, 4.421, 10.161], [9.365, 4.399, 11.346], [4.447, 2.524, 7.766], [1.002, 2.716, 5.002], [3.577, 2.722, 12.169], [7.848, 1.551, 13.76], [8.086, 0.843, 7.725], [1.488, 7.869, 9.497], [3.244, 1.565, 8.295], [6.092, 9.52, 7.571], [1.597, 4.006, 11.066], [9.304, 9.105, 7.774], [6.905, 5.936, 5.768], [1.547, 9.244, 5.606], [5.449, 5.414, 8.018], [9.769, 4.477, 8.235], [0.288, 3.91, 7.135], [2.596, 6.413, 5.729], [7.043, -0.135, 11.886], [10.462, 9.365, 5.327], [10.318, 0.62, 9.435], [6.982, 0.121, 6.741], [4.487, 5.896, 12.981], [4.118, 4.266, 10.065], [2.14, 1.703, 5.617], [7.845, 2.23, 11.183], [4.578, 7.021, 11.844], [4.805, 9.402, 8.542], [7.857, 9.764, 5.673], [8.905, 3.354, 9.005], [3.069, 7.562, 11.545], [8.753, 5.523, 7.545], [1.642, 5.239, 5.131], [3.28, 1.235, 12.789], [5.622, 3.816, 5.866], [9.032, 7.354, 5.71], [8.516, 5.862, 5.981], [8.123, 1.039, 12.261], [4.952, 2.414, 6.215], [0.524, 10.342, 12.628], [9.152, 8.893, 6.138], [4.192, 6.049, 5.71], [2.104, 0.169, 5.065], [2.278, 7.878, 5.024], [9.487, 4.816, 5.12], [2.82, 2.024, 9.766], [0.819, 8.973, 11.8], [5.515, 5.344, 6.382], [2.284, 7.912, 8.106], [5.361, 9.567, 10.032], [2.138, 6.531, 7.284], [2.01, 1.713, 7.253], [9.321, 0.082, 8.441], [1.523, 7.716, 11.109], [0.325, 4.994, 10.869], [8.207, 3.607, 10.456], [3.814, 0.082, 8.133], [1.738, 9.137, 7.21], [0.165, 5.288, 9.293], [0.415, 10.067, 14.213], [5.289, 6.503, 10.47], [4.398, 0.226, 12.168], [5.572, 9.766, 11.618], [0.465, 4.179, 5.544], [3.65, 2.209, 5.268], [5.442, 8.318, 12.333], [8.432, 9.792, 22.932], [3.185, 2.781, 22.949], [8.814, 7.985, 18.84], [3.185, 9.785, 22.937], [5.628, 6.278, 22.998], [3.478, 8.06, 18.8], [7.057, 2.781, 21.458], [10.872, 2.784, 22.995], [8.432, 2.788, 22.926], [1.812, 9.786, 21.466], [10.874, 6.288, 22.989], [2.172, 4.305, 17.29], [9.834, 9.802, 19.116], [10.135, 1.025, 17.25], [4.575, 2.788, 18.986], [6.038, 2.783, 17.504], [8.717, 4.492, 18.84], [3.184, 6.288, 22.948], [5.628, 2.776, 22.993], [1.814, 2.787, 21.474], [3.501, 4.569, 18.843], [9.859, 2.735, 19.155], [11.197, 4.535, 21.18], [6.09, 9.756, 17.755], [3.221, 8.033, 20.986], [2.063, 9.785, 19.35], [7.32, 9.809, 19.34], [4.888, 0.934, 17.271], [8.469, 8.035, 20.981], [11.284, 6.104, 17.407], [11.195, 8.037, 21.174], [2.348, 8.489, 17.165], [3.224, 4.538, 20.993], [9.727, 8.036, 22.563], [4.476, 1.028, 22.571], [8.68, 1.025, 18.855], [4.624, 6.334, 19.19], [8.47, 4.543, 20.977], [3.513, 1.033, 18.855], [5.628, 9.778, 22.996], [2.091, 6.319, 19.058], [10.874, 9.786, 22.989], [9.724, 1.036, 22.56], [8.468, 1.036, 20.974], [2.113, 1.066, 17.386], [7.336, 6.277, 19.352], [11.196, 1.039, 21.176], [5.941, 1.029, 21.174], [10.128, 4.363, 17.213], [7.402, 4.646, 17.325], [5.946, 4.532, 21.183], [4.476, 8.028, 22.571], [7.319, 2.778, 19.236], [6.08, 6.317, 17.78], [9.724, 4.535, 22.563], [11.335, 9.794, 17.74], [7.058, 9.782, 21.463], [2.075, 2.782, 19.364], [7.371, 0.952, 17.314], [7.429, 8.045, 17.395], [3.22, 1.04, 20.986], [5.944, 8.029, 21.18], [9.83, 6.19, 18.969], [8.434, 6.287, 22.942], [1.149, 6.19, 15.476], [1.815, 6.286, 21.471], [7.063, 6.282, 21.468], [4.48, 4.529, 22.576], [11.325, 2.726, 17.78], [3.478, 1.258, 14.393], [4.616, 9.772, 19.152], [4.887, 4.669, 17.344], [5.804, 0.974, 14.584], [9.279, 0.973, 15.248], [8.299, 3.574, 15.317], [9.629, 0.482, 12.115], [2.823, 5.956, 14.305], [0.808, 8.097, 14.732], [10.309, 8.026, 17.371], [6.035, 3.045, 15.524], [5.391, 4.45, 14.18], [4.958, 8.027, 17.3], [3.03, 9.87, 15.495], [3.244, 3.217, 15.536]]}, "run_times": ["melt and quench of 2 cells with the learned potential PET-MAD, 64 runs (156 atoms): 2,082 to 5,046 s each on 4 vCPUs (AMD EPYC, Intel Xeon).", "r²SCAN relaxation, 124 runs (156 atoms): 103 to 966 s each on 16 vCPUs (AMD EPYC, Intel Xeon).", "HSE06 single point, 4 runs (156 atoms): 426 to 676 s each on 16 vCPUs (AMD EPYC, Intel Xeon)."]}